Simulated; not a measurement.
{"formula": "Y7Rh3", "space_group": "P6_3mc", "property": "electron–phonon coupling and superconductivity", "method": {"name": "An attempt at harmonic phonons and their coupling to the electrons by linear response in r²SCAN, without spin–orbit coupling, and then at the isotropic Eliashberg equations, with an assumed μ* of 0.13, the conventional value (arXiv:cond-mat/9604124), which we take at the phonons' root mean square energy", "program": "dft", "known_error": "In our tests on 39 superconductors it gave 0.3 to 5.5 times the measured transition temperature, and typically 1.3 times, on 20 its λ was typically 1.5 times the value inferred from experiment, and a few metals that hardly superconduct, or don't, got transitions of up to 12 K."}, "notes": ["The DFT code relaxed the crystal again in r²SCAN, where its volume is the same. Linear response gave its harmonic phonons and their coupling to the electrons, on a mesh that stands for a supercell 12 Å wide. The electrons' smearing of 0.4 eV, with which the phonons were calculated, can hide a weak charge-density wave. For the sums over the Fermi surface, the phonons and their coupling were interpolated onto a much denser mesh.", "The remaining notes are on the crystal's structure and ground state.", "A real form can lie above another if it is made at high pressure or temperature. DFT can also misrank two forms, as r²SCAN puts rutile above anatase, and hcp Co above bcc."], "caution": "Some of these results are doubtful; see the notes after them.", "values": {"electron_phonon_coupling_lambda": null, "superconducting_temperature_K": null}, "structure": {"cell": {"a": 9.823, "c": 6.229}, "sites": [["Y", "2b", "1/3", "2/3", 0], ["Y", "6c", 0.1246, 0.8754, 0.2037], ["Y", "6c", 0.4582, 0.5418, 0.5208], ["Rh", "6c", 0.1892, 0.8108, 0.7798]], "relaxed_in": "r²SCAN", "starting_structure": "a calculated one from the Materials Project"}, "ground_state": {"method": "r²SCAN", "program": "dft", "energy_above_hull_meV_per_atom": 6, "magnetic_order": "ferromagnetic"}, "notes_on_the_results": {"notes": ["No value is given. The ground state has moments, which a run in PBEsol didn't keep, and this calculation is of the crystal without them.", "It is a semimetal or a poor metal, with a plasma energy of 0.9 eV in r²SCAN, whose few carriers depend too much on the functional and the mesh. The run's numbers follow all the same. They may be far off.", "Coupling: λ = 0.31, with 0.45 states per eV per atom at r²SCAN's Fermi level. The density of states is averaged over much less than 0.1 eV, and a mean over that range differs from it. The phonons that couple have a logarithmic mean of 7.2 meV and a root mean square of 9.9 meV, so λ⟨ω²⟩ = 30 meV². That product goes inversely as the mass of the atoms that move, so it weighs light atoms most, and compares the strength of scattering only between crystals of like masses. The highest phonon is 22.2 meV.", "Phonons under 6.6 meV give half of λ. By wavevector, the 28% of the zone that couples most strongly gives half. The three lowest of the 60 branches give 20%. By the atoms that move, Y gives 0.17 and Rh gives 0.14.", "Transition: the isotropic Eliashberg equations give none down to 0.1 K with an assumed repulsion of μ* = 0.13, or even 0.10.", "The coupling makes the electrons 1 + λ = 1.31 times as heavy, and with that their heat capacity over the temperature is γ = 13.96 mJ/(mol K²) per formula unit. The bands alone give a plasma energy of E = 0.9 eV and a Fermi speed of v = 0.13 × 10⁶ m/s, in the mean over directions. With no isotropic transition, no gap, penetration depth or coherence length is given.", "With an eighth of the points on the mesh for the Fermi surface, λ comes out 5% higher. The density of states on the mesh for the Fermi surface is 24% below the converged one, so λ is probably about as much too low. The figure that is given for the states at the Fermi level is the converged one, and not the mesh's. The phonons' own mesh wasn't refined.", "The remaining notes are on the crystal's structure and ground state.", "The crystal lies 6 meV per atom above another structure of this formula, one built by analogy with a form of Pr₇Ru₃, in space group Pnma.", "DFT often gives a metal weak moments that the real one lacks, so this one's may not be real."]}, "run_times": {"this_property": ["r²SCAN single point (20 atoms, 36 k-points): 31 s on 4 vCPUs (Intel Xeon).", "r²SCAN single point (20 atoms, 200 k-points): 17 s on 16 vCPUs (Intel Xeon).", "r²SCAN relaxation (20 atoms, 96 k-points, 4 steps): 20 s on 16 vCPUs (Intel Xeon).", "r²SCAN DFPT electron–phonon coupling with its ground state, Boltzmann resistivity and Eliashberg equations (20 atoms, 6×6×6 k-mesh, 2×2×2 q-mesh, 14×14×14 fine k- and q-mesh): 58 min on 60 vCPUs (Intel Xeon).", "Together these used 58 vCPU-hours."]}}